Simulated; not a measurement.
{"formula": "BiSb3Te6", "space_group": "Cm", "property": "point defect", "of": {"defect": "interstitial Sb"}, "method": {"name": "r²SCAN+rVV10 supercell at one k-point, searched from several starting structures in PBEsol, corrected for its size, and set against HSE06's band edges", "program": "VASP 6.6.1, with our DFT code for the band edges and the permittivity, and pydefect 0.10.1 for the correction", "known_error": "This sort of defect wasn't checked systematically, but donors' levels deeper than 0.1 eV were 0.4 eV from measured ones on average, and anion vacancies' 0.6 eV; formation energies were 0.5 eV off for Schottky and Frenkel pairs, nearly all in halides, and a like calculation of neutral oxygen vacancies was 0.8 eV off."}, "notes": ["Each charge's spin was chosen in PBEsol, at a k-point that splits degenerate levels, so a higher one may be the true one. Only its likeliest places were calculated, so a lower one may have been missed. Only the nearest neighbours are listed, so longer bonds may be left out.", "The remaining notes are on the crystal's structure and ground state.", "The ground state's two gaps alone don't show whether spin–orbit coupling has inverted the bands.", "Without spin–orbit coupling, the gap in r²SCAN+rVV10 of a compound of Pb, Bi or Po can be far wider than the real one, as it is in PbTe and Bi₂Te₃.", "With spin–orbit coupling a gap in r²SCAN+rVV10 is usually too narrow, unless the bands are inverted, so it needn't be nearer the real one than the gap without."], "caution": "Some of these results are doubtful; see the notes after them.", "structure": {"cell": {"a": 20.88, "b": 4.313, "c": 7.473, "beta": 96.87}, "sites": [["Bi", "2a", 0, 0, 0], ["Sb", "2a", 0.1931, 0, 0.3981], ["Sb", "2a", 0.4961, 0, 0.5022], ["Sb", "2a", 0.6881, 0, 0.8981], ["Te", "2a", 0.095, 0, 0.6962], ["Te", "2a", 0.2715, 0, 0.0896], ["Te", "2a", 0.4147, 0, 0.7988], ["Te", "2a", 0.5965, 0, 0.2028], ["Te", "2a", 0.7718, 0, 0.5937], ["Te", "2a", 0.9153, 0, 0.3132]], "relaxed_in": "r²SCAN+rVV10", "starting_structure": "a calculated one from the Alexandria database"}, "values": {"host_band_gap_eV": 0.52, "stable_charges": [3, 0], "further_charges_may_be_stable": true, "transition_levels": [{"charges": "+3/0", "above_valence_band_eV": 0.46, "below_conduction_band_eV": 0.06}], "formation_energy_with_fermi_level_at_valence_band_top_eV": {"+3": 1.06, "0": 2.42, "-1": 3.12}, "formation_energy_with_fermi_level_in_mid_gap_eV": 1.83, "growth_for_these_energies": {"favours_the_defect": "most", "chemical_potentials_from_elements_at_0_K_eV": {"Sb": 0.0}, "in_equilibrium_with": ["elemental Sb"]}, "opposite_growth": {"chemical_potentials_from_elements_at_0_K_eV": {"Sb": -0.33}, "in_equilibrium_with": ["elemental Te", "solid Bi₂Te₃ from the Materials Project"], "adds_to_formation_energy_eV": 0.33}, "unpaired_electrons": {"+3": 0, "0": 1}}, "ground_state": {"method": "r²SCAN+rVV10", "program": "our DFT code", "energy_above_hull_meV_per_atom": 0, "magnetic_order": "none"}, "notes_on_the_results": {"notes": ["Charges from +3 to −1 were calculated, in a supercell of 50 atoms whose images lie 11.4 Å apart. There, at one mean-value k-point, away from Γ, VASP relaxed 20 defect structures with PBEsol, and then, with r²SCAN+rVV10, the best at each charge that the defect held. A relaxation stops, often at its first step in the second functional, once it is predicted to gain under 4 meV more in the first or 8 meV in the second, and that gain is counted. One that runs out of steps may have up to 50 meV left. The size correction (after Kumagai and Oba) uses a static permittivity of 24 to 196 by axis, from our DFT code's perturbation theory with r²SCAN. That functional gives this crystal a direct gap of only 0.38 eV, so the permittivity is a rough one, from a coarse k-mesh that avoids the points of high symmetry.", "Aligned by the mean electrostatic potential, HSE06's valence-band top lies 0.12 eV below r²SCAN+rVV10's, and its conduction-band bottom 0.04 eV above r²SCAN+rVV10's, whose gap is 0.35 eV with the supercell's settings. These values leave out spin–orbit coupling, which narrows the ground state's gap by 0.29 eV. Unless it is said below, a deep level stays put while those edges move, so its depth changes by that edge's shift.", "The level (+3/0) takes more than one electron at once (negative U), and there the charge +2 lies 0.05 eV higher by a hydrogen-like estimate and +1 lies 0.11 eV higher by a hydrogen-like estimate. No negative state was found to be stable in the gap (though the crossing (0/−1) lies only 0.19 eV inside the conduction band). At a charge of 0 the electron has a wide orbital made of the band's own states, so that electron's energy is counted from the conduction-band bottom, and moves with it from r²SCAN to HSE06.", "At a charge of +3, it has 6 Te at 2.99 to 3.02 Å, 1 Bi at 3.53 Å and 1 Sb at 3.53 Å. At a charge of 0, with one unpaired electron and 30% of the atoms' spin on one Sb, it has 1 Sb at 2.85 Å and 6 Te at 2.93 to 3.46 Å.", "At a charge of −1 it or the atoms near it can rearrange, but the best such structure that was found misses being stable by 0.19 eV where it comes nearest: it has 2 Te at 2.69 to 3.15 Å, 1 Sb at 2.93 Å and 1 Bi at 2.96 Å, and one Te atom has moved 1.7 Å away from it.", "The search stops at a charge of +3, though the defect has more electrons to lose. So a level may be missing, and the formation energy too high where the Fermi level is low."]}, "run_times": {"this_property": ["Our DFT code, r²SCAN single point, 2 runs (10 atoms): 8 s (36 k-points) and 26 s (135 k-points) on 4 vCPUs (AMD EPYC).", "Our DFT code, r²SCAN single point with band energies (10 atoms, 80 k-points, bands at 130 k-points): 25 s on 16 vCPUs (AMD EPYC).", "Our DFT code, r²SCAN single point with band energies, 3 runs (10 atoms): from 19 s (64 k-points, bands at 4 k-points) to 23 s (80 k-points, bands at 5 k-points) on 4 vCPUs (AMD EPYC), summing to 63 s.", "Our DFT code, HSE06 single point with band energies (10 atoms, 64 k-points, bands at 6 k-points): 6.8 min on 16 vCPUs (AMD EPYC).", "Our DFT code, r²SCAN DFPT permittivity and Born charges with their ground state (10 atoms, 25 k-points): 2.1 min on 16 vCPUs (AMD EPYC).", "Our DFT code, r²SCAN DFPT Γ-point phonons with their ground state (10 atoms, 25 k-points): 9.8 min on 16 vCPUs (AMD EPYC).", "pydefect, finite-size charge corrections, 22 runs: 2 to 3 s each on 4 vCPUs, summing to 55 s.", "Its runs, timed or not, include those on the perfect crystal, and any on an element, but not those behind its hull of competing phases."]}}